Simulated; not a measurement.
{"property": "capture of carriers at a defect's level", "host": "germanium", "formula": "Ge", "space_group": "Fd-3m", "defect": "Os on a site of Ge", "symbol": "Os_Ge", "level": "(0/-1)", "series": ["Capture at the levels of Os_Ge in germanium", "Capture at the (0/-1) level of Os_Ge in germanium, alone and with a neighbouring defect", "Capture at the (0/-1) level of defects on a site of Ge in germanium", "Capture at the (0/-1) level of Os on a group-IV site, in several hosts"], "method": "Every value is calculated by DFT, and not measured, in our plane-wave PAW DFT code. Each is under its method's name: the screened hybrid HSE06; DD-r²SCAN, which is r²SCAN with a share of 1/ε∞ = 0.065 of unscreened exact exchange; the middle-range hybrid HISS; or plain r²SCAN, whose gap is too narrow. The cell has 216 sites, on the measured lattice (at 298 K, doi:10.1107/S0021889875010965), with a shifted 2×2×2 k-mesh and smooth cutoffs centred on 360 eV (HSE06 and HISS) and 540 eV (DD-r²SCAN and r²SCAN). The defect's runs and the band edges take large frozen cores for Ge. Each charge's start came from a search of many sites, shapes and spins in r²SCAN and HSE06. HSE06 relaxed those starts. To find two states that a downhill path joins, one charge's structure is then given the other charge and relaxed. Each method relaxed both states at those spins, and followed each along the line through the minima, with closed shells kept unpolarised. Lower electronic states were searched for at both minima's structures, and not at the other points. The points take a looser SCF tolerance than the default, which moved a test's energy by under 0.2 meV. Where the carrier leaves its orbital on the defect, the difference of the two curves is extended as a straight line. Levels have Kumagai and Oba's correction (Phys. Rev. B 89, 195205), and count from that method's own band edges. Cross-sections follow Alkauskas, Yan and Van de Walle (Phys. Rev. B 90, 075202), on each method's anharmonic curves. All take HSE06's electron–phonon coupling with the bands within 26 meV of the edge, uncorrected for the cell's charge, and a point charge's Sommerfeld factor at HSE06's harmonic mean mass. That analysis is by our own code. There is no spin–orbit coupling, dispersion term, vibrational entropy or narrowing of the gap by vibrations.", "lab_check": {"result": "This kind missed most of the marks that were set before it was compared with measurements. Only its levels passed. The figures are HSE06's, mostly for Si, Ge and GaN, and no gate oxide or silicon nitride was checked.", "levels": "Passed in HSE06 and DD-r²SCAN, and missed in the other two. 55 of 57 were found, and missed by 0.13 eV on average (10% of the gap), and by up to 0.67. DD-r²SCAN's missed by 0.13, HISS's by 0.18 and r²SCAN's by 0.28. Differences within a host missed by 0.14 eV, which is 90% of their mean size, though those over 0.2 eV had the right sign in 93% of pairs. The only three in oxides (Ga₂O₃ and ZnO) were all about 0.4 eV too shallow (34 to 71% of their depth). HSE06's gaps of GaN and AlN are 8% too narrow, and the other hybrids' 5 to 16% too wide. Oxides' gaps may be further off.", "relaxation_energies": "Missed. 20 were too large by 0.17 eV on average (53% of the measured mean), as an offset and not a factor, and the other hybrids' were larger still. In GaN about 0.07 eV of that comes from how the measured ones are defined. Changes within a host were good to 28%, and those over 0.1 eV had the right sign in 96% of pairs. Ten phonon energies were 37% too low, largely as they leave out the ions beyond the cell.", "light": "Missed. All 16 energies were too low, by 0.45 eV on average (17%; DD-r²SCAN's missed by 12% and HISS's by 11%) and by up to 1.3 in ZnO, though changes over 0.2 eV within a host all had the right sign. Ten widths in GaN were within 11% on average, but their order was unreliable.", "cross_sections": "Missed badly. 30 of 44 got a value. The 16 that release under three times their relaxation energy were off by a median factor of 10, and by up to 10⁵. The other 14 were off by a median factor of about 6,000, and by up to 10¹⁰ or more, nearly all too low, as were all 7 at attractive centres.", "barriers": "Missed. The cross-sections' own had a value for only 11, which missed by 0.02 eV on average, or as much as their size. Of the 16 classical barriers on the curves, 8 were under 0.1 eV, and the rest were 0.12 to 2.3 eV. So a high barrier or a small cross-section here doesn't show that the real capture is slow."}, "known_error": "A random sample, of 69 levels of 25 defects, was repeated in HSE06 in a cell about twice as large, at one k-point. In gaps over 2 eV the levels moved by 0.3% of the gap on average, the relaxation energies by 1.5% of their mean and the barriers by 5% of theirs. In narrower gaps those were 1.3%, 7% and 27%, the last mostly in a few cases. Cross-sections typically moved under twofold, but at worst by over 10⁵ (in Ge). By the later, fuller set of those repeats, about one in nine distances between the minima, and one in seven Huang–Rhys factors, moved by 10% or more. Searching 26 crossings in all coordinates changed their barriers by about 20% of their mean, and lowered 5 by over 0.1 eV. In a small cell, VASP's HSE06 repeated 172 sums of the two relaxation energies to 0.3% of their mean in the wider gaps, and to 0.5% in the narrower. In one more it ended in another electronic state, and was 55% higher. A barrier that rests on an extended curve is rough. Searching 47 defects again, with three times the random moves, found a state that was over 0.1 eV lower at 5 of their 154 stable charges (3%), all in oxides.", "definitions": "Q is the mass-weighted distance along the straight line from the higher charge's minimum (x = 0) to the lower's (x = 1). A charge's relaxation energy is its energy at the other's structure above its own minimum. Its phonon energy is from the cell's curvature along Q about that minimum, and its Huang–Rhys factor counts the phonons in its relaxation. A barrier on the curves is the least classical energy at which the two states meet, with the carrier at its band's edge. Tunnelling or a crossing off the line can make a real activation energy far lower, and a repulsive centre's field adds to it. Marcus's is (released − λ)²/4λ, for the mean relaxation energy λ, where the two are within twofold. A capture is inverted if it releases more than the final charge's relaxation energy. Light's energies are vertical ones, between the level and that band's edge. They're given where they lie in the gap and both charges keep the carrier on the defect, and don't show that it glows. A width is at half height, for a Gaussian. It takes one vibration along the line for all those in the cell, and so is narrower than they would give wherever soft and stiff ones both take part. A cross-section is for direct capture by many phonons alone, into one final structure, and is the coefficient over √(3kT/m), with the density-of-states mass. It leaves out capture through excited or hydrogen-like states, other vibrations, Auger capture and light, so a real one can be far larger. The carrier is taken to be in its band, though many oxides trap holes by themselves. A host's atom between the sites, with an empty site beside it, has sometimes just swung aside by about 1 Å, with its bonds whole. A small v is a vacancy.", "notes_with_values_in_HSE06_unless_they_name_another_method": ["Some of these results are doubtful; see the notes after them."], "band_gap_eV": {"HSE06": 0.79, "DD-r²SCAN": 0.7, "HISS": 1.06, "r²SCAN": 0.45}, "level_above_valence_band_eV": {"HSE06": 0.78, "DD-r²SCAN": 0.74, "HISS": 0.92, "r²SCAN": 0.53}, "distance_between_the_minima_u½Å": {"HSE06": 2.73, "DD-r²SCAN": 2.24, "HISS": 2.66, "r²SCAN": 0.47}, "longest_move_of_an_atom_Å": {"HSE06": 0.12, "DD-r²SCAN": 0.09, "HISS": 0.11, "r²SCAN": 0.01}, "states": [{"charge": 0, "net_spin_μB": 0, "structure_in_HSE06": "One Os lies on a 4-fold site of Ge, with 4 Ge at 2.38 Å.", "relaxation_energy_eV": {"HSE06": 0.12, "DD-r²SCAN": 0.09, "HISS": 0.13, "r²SCAN": 0.01}, "phonon_energy_meV": {"HSE06": 12, "DD-r²SCAN": 12, "HISS": 13, "r²SCAN": 20}, "Huang_Rhys_factor": {"HSE06": 10.0, "DD-r²SCAN": 7.1, "HISS": 10.0, "r²SCAN": 0.53}}, {"charge": -1, "net_spin_μB": 1, "structure_in_HSE06": "One Os lies on a 4-fold site of Ge, with 4 Ge at 2.36 to 2.38 Å.", "relaxation_is_a_rough_one_from_an_extended_curve_in": "HSE06 and DD-r²SCAN", "relaxation_energy_eV": {"HSE06": 0.1, "DD-r²SCAN": 0.06, "HISS": 0.12, "r²SCAN": 0.01}, "phonon_energy_meV": {"HSE06": 11, "DD-r²SCAN": 9, "HISS": 12, "r²SCAN": 19}, "Huang_Rhys_factor": {"HSE06": 9.0, "DD-r²SCAN": 6.3, "HISS": 10.0, "r²SCAN": 0.49}}], "electron_capture": {"reaction": "Os_Ge(0) + e⁻ → Os_Ge(-1)", "centre": "neutral", "energy_released_eV": {"HSE06": 0.01, "DD-r²SCAN": -0.03, "HISS": 0.14, "r²SCAN": -0.08}, "barrier_rests_on_an_extended_curve_in": "HSE06, DD-r²SCAN and HISS", "barrier_on_the_curves_eV": {"HSE06": 0.02, "DD-r²SCAN": 0.04, "HISS": 0.0, "r²SCAN": 0.18}, "Marcus's_barrier_eV": {"HSE06": 0.02, "DD-r²SCAN": 0.04, "HISS": 0.0, "r²SCAN": 0.22}, "absorbed_light_that_frees_the_carrier_eV": {"HSE06": 0.12, "DD-r²SCAN": 0.05, "HISS": 0.27}, "direct_multiphonon_cross_section_at_300_K_cm²": {"HSE06": 2.3e-15, "HISS": 1.7e-14, "r²SCAN": 2.2e-17}, "its_range_among_the_hybrids_in_decades": 0.9, "in_HSE06": {"coupling_eV_per_u½Å": 0.014, "coupling_taken_at": "Os_Ge(-1)", "Sommerfeld_factor_at_300_K": 1.0, "coefficient_at_300_K_cm³_per_s": 5.8e-08, "cross_section_cm²": {"150 K": 2.1e-15, "450 K": 2e-15}, "its_activation_energy_near_300_K_eV": 0.0}}, "hole_capture": {"reaction": "Os_Ge(-1) + h⁺ → Os_Ge(0)", "centre": "attractive", "energy_released_eV": {"HSE06": 0.78, "DD-r²SCAN": 0.74, "HISS": 0.92, "r²SCAN": 0.53}, "barrier_rests_on_an_extended_curve_in": "HSE06, DD-r²SCAN and HISS", "barrier_on_the_curves_eV": {"HSE06": 2.05, "DD-r²SCAN": 1.56, "HISS": 2.37, "r²SCAN": "over 2.5"}, "Marcus's_barrier_eV": {"HSE06": 1.08, "DD-r²SCAN": 1.53, "HISS": 1.24, "r²SCAN": "over 2.5"}, "emitted_light_eV": {"HSE06": 0.67, "DD-r²SCAN": 0.65, "HISS": 0.79}, "its_width_at_0_K_eV": {"HSE06": 0.09, "DD-r²SCAN": 0.08, "HISS": 0.09}, "absorbed_light_that_frees_the_carrier_eV": {"HISS": 1.04}, "doubts_on_the_cross_section": "In HSE06 the capture releases over three times its relaxation energy, where one vibration gives far too little, and other routes usually take over. An attractive centre often captures much faster through its hydrogen-like states.", "direct_multiphonon_cross_section_at_300_K_cm²": {"HSE06": "under 1e-24", "DD-r²SCAN": "under 1e-24", "HISS": "under 1e-24", "r²SCAN": "under 1e-24"}, "in_HSE06": {"coupling_eV_per_u½Å": 0.018, "coupling_taken_at": "Os_Ge(-1)", "Sommerfeld_factor_at_300_K": 3.2}}, "agreement_between_methods": {"the_level_lies": {"in the gap's upper half": "HSE06 and HISS", "outside the gap": "DD-r²SCAN and r²SCAN"}, "the_lower_barrier_on_the_curves_is": {"the electron's": "HSE06, DD-r²SCAN, HISS and r²SCAN"}, "the_electron's_capture_is": {"not inverted": "HSE06, DD-r²SCAN and r²SCAN", "inverted": "HISS"}, "the_hole's_capture_is": {"inverted": "HSE06, DD-r²SCAN, HISS and r²SCAN"}, "range_of_λ_among_the_hybrids_as_percent_of_its_mean": 53}, "atoms_in_HSE06": {"orbital_that_takes_the_carrier": "By Löwdin's projections at x = 0.5 and one k-point, which can make like atoms differ, it has 22% on Os1 (mostly d), 15% on Ge1 (mostly p) and 6% on Ge2 (mostly p), and 14% on the half of the atoms that is furthest from the defect.", "bonds_and_near_distances_that_change_most_Å_from_0_to_-1": ["Ge6–Ge1 2.469 → 2.445", "Ge7–Ge1 2.469 → 2.446", "Ge5–Ge1 2.469 → 2.447", "Ge4–Ge9 2.469 → 2.451", "Ge2–Ge10 2.469 → 2.451", "Ge8–Ge3 2.469 → 2.451"], "columns": "atom | place at x = 0, in Å from the defect's middle | move to x = 1, in Å | moments at x = 0 and 1, in μB", "nearest_atoms": ["Os1 | 0.00 0.00 0.00 | -0.07 -0.07 0.06 | 0.00 0.38", "Ge1 | -1.37 -1.37 1.37 | -0.07 -0.07 0.07 | 0.00 0.07", "Ge2 | -1.37 1.37 -1.37 | 0.08 -0.01 0.01 | 0.00 0.03", "Ge3 | 1.37 1.37 1.37 | -0.01 -0.01 -0.08 | 0.00 0.03", "Ge4 | 1.37 -1.37 -1.37 | -0.01 0.08 0.01 | 0.00 0.03", "Ge5 | -2.82 -2.82 -0.01 | -0.03 -0.03 0.02 | 0.00 0.01", "Ge6 | -2.82 0.01 2.82 | -0.03 -0.02 0.03 | 0.00 0.01", "Ge7 | 0.01 -2.82 2.82 | -0.02 -0.03 0.03 | 0.00 0.01", "Ge8 | 2.82 2.82 -0.01 | 0.01 0.01 0.01 | 0.00 0.04", "Ge9 | 2.82 0.01 -2.82 | 0.01 -0.01 -0.01 | 0.00 0.04", "Ge10 | 0.01 2.82 -2.82 | -0.01 0.01 -0.01 | 0.00 0.04"]}, "curves_in_HSE06": {"columns": "x | Q in u½Å | the cell's energy in eV above its own minimum, of Os_Ge(0) | of Os_Ge(-1). Brackets mark a point that the curve leaves out, as one charge's electrons are changing their state there or before it, and a dash one that wasn't obtained.", "points": ["-4.67 | -12.74 | 2.565 | (2.652)", "-3.37 | -9.21 | 1.385 | (1.444)", "-2.21 | -6.04 | 0.602 | (0.654)", "-1.09 | -2.98 | 0.145 | (0.202)", "0.00 | 0.00 | 0.000 | (0.046)", "0.25 | 0.68 | 0.007 | (0.040)", "0.50 | 1.36 | 0.029 | 0.024", "0.75 | 2.05 | 0.065 | 0.006", "1.00 | 2.73 | 0.115 | 0.000", "2.19 | 5.98 | 0.532 | 0.156", "3.32 | 9.06 | 1.190 | 0.612", "4.46 | 12.18 | 2.131 | 1.412", "5.64 | 15.38 | (3.403) | 2.607"]}, "host_crystal": {"primitive_cell_Å": ["0.0000 2.8289 -2.8289", "-2.8285 -2.8288 0.0000", "0.0000 2.8289 2.8289"], "supercell_matrix": [[3, 6, 3], [3, 0, 3], [3, 0, -3]], "nearest_image_Å": 17, "means_over_directions_in_HSE06": {"optical_permittivity": 15.36, "static_permittivity": 15.4}, "masses_of_one_band_and_valley_in_HSE06": {"electron": {"density_of_states": 0.21, "harmonic_mean": 0.12}, "hole": {"density_of_states": 0.39, "harmonic_mean": 0.077}}}, "notes_on_the_results": {"notes_with_values_in_HSE06_unless_they_name_another_method": ["In DD-r²SCAN and r²SCAN the level lies outside the gap, so one of the two charges would give up its carrier to a band.", "In r²SCAN the carrier's orbital reaches across much of the cell, so its values may depend on the cell's size."]}, "run_times": ["HSE06 relaxation and search for lower electronic states in our DFT code, 3 runs (216 atoms): 34 to 47 s each on one H200.", "HSE06 in our DFT code: both charges' relaxations, the points of both curves, and the searches for lower electronic states (216 atoms): 424 s on one H200.", "HSE06 relaxation of the perfect supercell, and band edges in the primitive cell, in our DFT code (216 atoms): 15 s on one H100.", "HSE06 electron–phonon couplings with the band edges in our DFT code (216 atoms): 255 s on one H200.", "DD-r²SCAN in our DFT code: both charges' relaxations, the points of both curves, and the searches for lower electronic states (216 atoms): 931 s on one H200.", "DD-r²SCAN relaxation of the perfect supercell, and band edges in the primitive cell, in our DFT code (216 atoms): 22 s on one H200.", "HISS in our DFT code: both charges' relaxations, the points of both curves, and the searches for lower electronic states (216 atoms): 438 s on one H200.", "HISS relaxation of the perfect supercell, and band edges in the primitive cell, in our DFT code (216 atoms): 36 s on one H200.", "r²SCAN in our DFT code: both charges' relaxations, the points of both curves, and the searches for lower electronic states (216 atoms): 3,832 s on 32 vCPUs (AMD EPYC).", "r²SCAN relaxation of the perfect supercell, and band edges in the primitive cell, in our DFT code (216 atoms): 107 s on 32 vCPUs (AMD EPYC)."]}